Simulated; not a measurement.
{"formula": "KAg2MnCl6", "space_group": "P1", "property": "magnetic ground state among collinear orders", "method": {"name": "r²SCAN+U+rVV10 (U = 1.7 eV on Mn)", "program": "dft", "known_error": "On oxides and halides with a U in our tests, it told rightly whether a magnet has a net moment or is an antiferromagnet in 158 of 184, missed measured ordered moments by 0.3 μB on average, and gave an order to 10 of 11 that really have none. Its competing phases and elements may have used any of our builds. Put on one zero, their energies agreed within 0.13 meV per atom in nine of ten, but about one magnetic run in fifty ended in another state."}, "notes": ["The moments are spins alone, and a site's is that within a sphere whose radius is about 0.4 of its atom's shortest bond.", "A label such as Ag1 counts that element's sites, in the structure's order.", "The polarisation is averaged over about 0.1 eV."], "caution": "Some of these results are doubtful; see the notes after them.", "structure": {"cell": {"a": 6.709, "b": 7.298, "c": 6.657, "alpha": 90.21, "beta": 118.21, "gamma": 117.71}, "sites": [["K", "1a", 0, 0, 0], ["Ag", "1a", 0.3959, 0.5905, 0.1948], ["Ag", "1a", 0.4242, 0.1383, 0.7014], ["Mn", "1a", 0.0374, 0.5678, 0.5155], ["Cl", "1a", 0.2281, 0.3648, 0.4376], ["Cl", "1a", 0.3062, 0.8373, 0.3587], ["Cl", "1a", 0.4607, 0.8203, 0.9214], ["Cl", "1a", 0.5815, 0.3685, 0.1224], ["Cl", "1a", 0.9272, 0.8533, 0.5395], ["Cl", "1a", 0.8872, 0.3533, 0.7623]], "relaxed_in": "r²SCAN+U+rVV10 (U = 1.7 eV on Mn)", "starting_structure": "a calculated one from the Alexandria database"}, "values": {"magnetic_order": "ferrimagnetic", "kind_of_order_is_decided_in_this_method": true, "net_moment_μB_per_formula_unit": 4.0, "magnetisation_T": 0.19, "site_moments_μB": {"Ag1": -0.25, "Ag2": -0.17, "Mn": 4.47, "Cl1": -0.06, "Cl2": -0.1, "Cl3": -0.07, "Cl4": -0.05, "Cl5": -0.05}, "spin_polarisation_at_fermi_level_percent": 65, "whole_band_gap_of_the_insulating_spin_eV": 3.4, "list_of_orders": [{"order": "parallel spins on Mn with Ag1 opposed", "energy_meV_per_magnetic_atom": 0}, {"order": "spins opposed in none of the Mn–Mn pairs at 6.66 Å, none at 6.71 Å and all at 7.26 Å", "energy_meV_per_magnetic_atom": 11.1}, {"order": "spins opposed in none of the Mn–Mn pairs at 6.66 Å, all at 6.71 Å and none at 7.26 Å", "energy_meV_per_magnetic_atom": 15.6}, {"order": "spins opposed in none of the Mn–Mn pairs at 6.66 Å, all at 6.71 Å and all at 7.26 Å", "energy_meV_per_magnetic_atom": 17.1}, {"order": "spins opposed in all of the Mn–Mn pairs at 6.66 Å, none at 6.71 Å and none at 7.26 Å", "energy_meV_per_magnetic_atom": 21}]}, "ground_state": {"method": "r²SCAN+U+rVV10", "program": "dft", "energy_above_hull_meV_per_atom": 45}, "notes_on_the_results": {"notes": ["By their coarse meshes of k-points, the list's energies can be several meV off.", "The crystal's relaxation moved far from the starting structure.", "The pairs that Cl bridges at over 140° are Ag–Cl–Ag at 5.10 to 5.22 Å (153 to 155°), all parallel.", "This is the lowest state found from 35 collinear starts. The list's distances and energies, per Mn, are from rougher runs with fewer k-points, on the structure relaxed from parallel spins. With the full k-points, and relaxed only where that promised a gain, the best other state whose large spins aren't parallel lies 10.9 meV per Mn higher. The list leaves out further states, from +24 up.", "The electrons with a U may settle in several states, and this is the lowest that a search found in this cell.", "It is a half-metal, with its gap in the minority spin. The polarisation's average reaches an edge of that gap, so the polarisation isn't a half-metal's 100% in the other spin, and the crystal may only be near one.", "The crystal comes out as a metal with its U, which suits insulators: a U favours moments, and an order of charges or orbitals that would open a gap can be missed."]}}